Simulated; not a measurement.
{"formula": "SbSBr", "space_group": "Pnma", "property": "quasiparticle band gap", "method": {"name": "G₀W₀ from r²SCAN, without phonons or spin–orbit coupling, but for the values that name the coupling", "program": "dft", "known_error": "In our tests on 16 semiconductors with heavy atoms, none an oxide, G₀W₀ from r²SCAN missed the measured band gap by 0.2 eV on average without spin–orbit coupling, and by 0.13 with it."}, "notes": ["For the gap with spin–orbit coupling, each band edge is moved as the coupling moves it in r²SCAN.", "The DFT code gives the quasiparticle levels, and our own scripts extrapolate them in plane waves and k-points and interpolate them onto a denser mesh of k-points.", "Coordinates of k are in the reciprocal axes of the conventional cell."], "structure": {"cell": {"a": 8.332, "b": 3.948, "c": 9.774}, "sites": [["Sb", "4c", 0.1199, 0.25, 0.1331], ["S", "4c", 0.339, 0.25, 0.4531], ["Br", "4c", 0.0129, 0.25, 0.6762]], "relaxed_in": "r²SCAN+rVV10", "starting_structure": "a measured one from the Crystallography Open Database"}, "values": {"band_gap_eV": 2.65, "gap_type": "indirect", "valence_top_at": "near k = (0, 0.22, 0)", "conduction_bottom_at": "near k = (0.25, 0, 0.33)", "least_direct_gap_eV": 2.82, "least_direct_gap_at": "near k = (0.17, 0, 0.33)", "numerical_error_eV": 0.06, "quasiparticle_weight_at_valence_top": 0.76, "quasiparticle_weight_at_conduction_bottom": 0.79, "gap_between_the_same_states_in_r²SCAN_eV": 1.99, "gap_between_the_same_states_with_bare_exchange_eV": 7.3, "band_gap_with_spin_orbit_eV": 2.56, "least_direct_gap_with_spin_orbit_eV": 2.73}, "measured": ["The measured band gap is 2.2 eV, an indirect gap, at an unstated temperature, taken here to be of the form with space group Pnma (quoted by Butler et al., arXiv:1412.6929, 2014).", "A measured gap includes the effects of vibrations and of spin–orbit coupling, which usually narrow it, and an optical one is lower again by the exciton's binding. Where the gap is indirect, a value that isn't said to be direct or indirect may be the lowest direct gap.", "Measured: band gap 2.2 eV (single crystal, photoconductivity spectrum).", "Measured: band gap 2.22 eV.", "Measured: band gap 2.2 eV."], "ground_state": {"method": "r²SCAN+rVV10", "program": "dft", "energy_above_hull_meV_per_atom": 0, "band_gap_eV": 1.96, "band_gap_with_spin_orbit_eV": 1.88, "magnetic_order": "none"}, "notes_on_the_results": {"notes": ["G₀W₀ starts from r²SCAN without rVV10, whose gap on this structure is 1.99 eV.", "On 20 k-points, with the screening and the empty bands cut off at 100 eV, G₀W₀'s gap is an unconverged 2.54 eV. Extrapolating the mesh, from 8 and 20 points, changes that by −0.01 eV. Extrapolating the basis, by runs with harder PAW files and cutoffs of up to 260 eV on a coarser mesh, and by a remainder that is fitted to higher cutoffs in small cells, changes it by +0.12 eV. An edge lies between the mesh's points, where the correction is interpolated. The numerical error is about ±0.06 eV, mostly from the basis."]}, "run_times": {"this_property": ["G₀W₀@r²SCAN quasiparticle energies with their ground state, 4 runs (12 atoms): from 27 s (2 k-points, 786 bands, 100 eV screening cutoff) to 95 s (2 k-points, 1,635 bands, 165 eV screening cutoff) on 4 vCPUs (Intel Xeon), summing to 4.0 min.", "G₀W₀@r²SCAN quasiparticle energies with their ground state, 2 runs (12 atoms): 25 s (20 k-points, 786 bands, 100 eV screening cutoff) and 49 s (2 k-points, 3,148 bands, 260 eV screening cutoff) on 16 vCPUs (Intel Xeon).", "r²SCAN+rVV10 single point with band energies, 2 runs (12 atoms, 36 k-points): 14 s (bands at 5 k-points) and 17 s (bands at 8 k-points) on 4 vCPUs (Intel Xeon).", "r²SCAN single point, 2 runs (12 atoms): 10 s (36 k-points) and 26 s (126 k-points) on 4 vCPUs (Intel Xeon).", "r²SCAN single point with band energies (12 atoms, 36 k-points, bands at 69 k-points): 9 s on 16 vCPUs (Intel Xeon).", "r²SCAN single point with band energies, 3 runs (12 atoms, 36 k-points): from 14 s (bands at 7 k-points) to 26 s (bands at 33 k-points) on 4 vCPUs (Intel Xeon), summing to 55 s.", "r²SCAN+SOC single point with band energies (12 atoms, 36 k-points, with a search for the band edges over many further k-points): 11 s on 16 vCPUs (Intel Xeon).", "Together these used 49 vCPU-minutes."]}}